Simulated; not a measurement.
{"formula": "FeF3", "space_group": "R-3c", "property": "dielectric response", "method": {"name": "r²SCAN+U (U = 2.5 eV on Fe) finite displacements for the vibrations and the Born charges, by forces and Berry phases, and HSE06 perturbation theory for the electronic permittivity, at 0 K, in its magnetic order", "program": "dft", "known_error": "In our tests of this method on magnetic insulators in which HSE06 gave a value, most of them with a U, the electronic permittivity was typically 5% from the measured one (12 crystals, whose mean errors reached 10%), and the static one typically 7% (15, many measured at room temperature, whose mean errors reached 21%)."}, "notes": ["Perturbation theory here doesn't take r²SCAN with spin, so the electronic permittivity is HSE06's, on the same structure.", "The indices and the reflectance, at normal incidence, hold well below the gap and above the vibrations, and the polarisability is by Clausius and Mossotti's relation. A single permittivity is a mean over directions, and the single index and the reflectance follow from the mean electronic permittivity. The principal indices are listed lowest first, and the birefringence is their spread.", "Tensors have x along a and y in the plane of a and b, and a Born tensor is that of the atom at its site's listed position, with a row for each direction of the field.", "The listed frequencies are harmonic, at Γ and transverse, with each degenerate set given once. Stability away from Γ wasn't calculated.", "The remaining notes are on the crystal's structure and ground state.", "In our tests on five chlorides and bromides, the gap in r²SCAN with a U was up to 1.5 eV too narrow. We have tested no fluoride, whose gap may be several eV too narrow.", "r²SCAN+U can choose the wrong magnetic order, or give one to a crystal that really has none."], "values": {"static_permittivity": 8.31, "electronic_permittivity": 2.59, "ionic_permittivity": 5.72, "refractive_index": 1.61, "principal_refractive_indices": [1.602, 1.602, 1.623], "birefringence": 0.021, "reflectance_below_the_gap": 0.054, "electronic_polarisability_Å3_per_formula_unit": 4.23, "static_permittivity_tensor": [[8.0, 0, 0], [0, 8.0, 0], [0, 0, 8.94]], "electronic_permittivity_tensor": [[2.57, 0, 0], [0, 2.57, 0], [0, 0, 2.63]], "born_charges_e": [{"site": "Fe", "mean": 3.8, "tensor": [[3.74, -0.43, 0], [0.43, 3.74, 0], [0, 0, 3.92]]}, {"site": "F", "mean": -1.27, "tensor": [[-0.71, 0, 0], [0, -1.78, -0.86], [0, -0.86, -1.31]]}], "infrared_active_frequencies_cm-1": [165, 205, 208, 372, 498, 505], "permittivity_that_each_adds": [0.25, 1.5, 2.09, 0.32, 0.6, 0.95], "other_optical_frequencies_cm-1": [111, 192, 195, 275, 298, 380, 429, 633], "highest_polar_longitudinal_frequency_cm-1": 673}, "measured": ["Measured: refractive index 1.54 (rhombohedral, single crystal, at 525 nm)."], "structure": {"cell": {"a": 5.142, "c": 13.426}, "sites": [["Fe", "6b", 0, 0, 0], ["F", "18e", 0.3973, 0, 0.25]], "relaxed_in": "r²SCAN+U (U = 2.5 eV on Fe)", "starting_structure": "a measured one from the Crystallography Open Database"}, "ground_state": {"method": "r²SCAN+U", "program": "dft", "energy_above_hull_meV_per_atom": 0, "magnetic_order": "antiferromagnetic"}, "notes_on_the_results": {"notes": ["Of the 5.72 that the ions add to the mean permittivity, 2.09 comes from the vibration at 208 cm⁻¹ (kinetic energy 52% Fe and 48% F), 1.50 from that at 205 cm⁻¹ (64% F and 36% Fe) and 0.95 from that at 505 cm⁻¹ (87% F and 13% Fe). The lowest vibration that adds 0.1 or more is at 165 cm⁻¹ (97% F), and adds 0.25. The polar vibrations' mean frequency, weighted by what each adds and taken over inverse squares, is 237 cm⁻¹.", "The lowest optical vibration's kinetic energy is 100% F, and the highest one's 100% F.", "The structure's symmetry forbids piezoelectricity.", "For comparison, the crystal was relaxed again and calculated wholly in PBEsol, with a U of 3.5 eV on Fe. Its volume there is 4.2% larger. That gives a mean electronic permittivity of 3.11 and a static one of 9.88, with the lowest vibration at 81 cm⁻¹. That relaxation, and any run in PBEsol with phonons or Berry phases, count in this record's times, but not in its values."]}, "run_times": {"this_property": ["r²SCAN+U finite-difference Γ-point phonons with their ground state (8 atoms, 108 k-points, spin-polarised): 53 s on 16 vCPUs (AMD EPYC).", "r²SCAN+U single point with Berry-phase polarisation, 5 runs (8 atoms, 5×5×5 k-mesh, spin-polarised): 21 to 69 s each on 4 vCPUs (AMD EPYC), summing to 4.9 min.", "HSE06 single point (8 atoms, 3×3×3 k-mesh, spin-polarised): 6 s on 16 vCPUs (AMD EPYC).", "HSE06 DFPT permittivity and Born charges with their ground state (8 atoms, 3×3×3 k-mesh, 4×4×4 k-mesh for the field's response in a reduced basis, 3×3×3 k-mesh for the exact exchange in that response, spin-polarised): 7.3 min on 16 vCPUs (AMD EPYC).", "PBEsol+U single point, 2 runs (8 atoms, spin-polarised): 6 s (108 k-points) and 7 s (7×7×7 k-mesh) on 4 vCPUs (AMD EPYC).", "PBEsol+U relaxation (8 atoms, 108 k-points, spin-polarised, 8 steps): 9 s on 4 vCPUs (AMD EPYC).", "PBEsol+U single point with band energies, 2 runs (8 atoms, 7×7×7 k-mesh, spin-polarised): 7 s (bands at 7 k-points) and 14 s (bands at 91 k-points) on 4 vCPUs (AMD EPYC).", "PBEsol+U DFPT Γ-point phonons, permittivity and Born charges with their ground state (8 atoms, 108 k-points, spin-polarised): 75 s on 16 vCPUs (AMD EPYC).", "Together these used 2.9 vCPU-hours."]}}